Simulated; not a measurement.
{"formula": "Sb2S3", "space_group": "Pnma", "property": "sound speeds, the Debye temperature, and rough estimates of the thermal conductivity", "method": {"name": "Christoffel's equation for sound, starting from the crystal as relaxed in r²SCAN+rVV10", "program": "dft", "run_in": "r²SCAN+rVV10", "by_quantity": ["Debye temperature, longitudinal speed of sound, transverse speed of sound: r²SCAN+rVV10, from the elastic constants"], "in_general": "The elastic constants, from strained cells in the ground state's own method, give the speeds and the Debye temperature. Cahill's model gives the conductivity of a glass, and Slack's formula a rough one for the crystal, with no scattering calculated and the anharmonicity guessed from Poisson's ratio. In our test on 51 measured crystals, with r²SCAN's elastic constants, Slack's was typically off by a factor of 2.6, either way. The ground state's own program gives the stresses. Our own scripts fit the elastic constants to them, and apply the published formulas."}, "notes": ["Its strongest bonds join up in one direction at most, so the forces between its chains, molecules, ions or lone atoms set most of its speeds. Vibrations, which are left out, would soften those forces."], "structure": {"cell": {"a": 11.479, "b": 3.842, "c": 11.214}, "sites": [["Sb", "4c", 0.0289, 0.25, 0.1732], ["Sb", "4c", 0.3526, 0.25, 0.965], ["S", "4c", 0.0496, 0.25, 0.6223], ["S", "4c", 0.2046, 0.25, 0.3091], ["S", "4c", 0.376, 0.25, 0.5608]], "relaxed_in": "r²SCAN+rVV10", "starting_structure": "a measured one from the Crystallography Open Database"}, "values": {"longitudinal_sound_speed_of_a_polycrystal_in_km/s": 3.34, "shear_sound_speed_of_a_polycrystal_in_km/s": 1.92, "Debye_mean_of_the_sound_speeds_in_km/s": 2.04, "highest_sound_speed_in_any_direction_in_km/s": 4.64, "lowest_sound_speed_in_any_direction_in_km/s": 1.4, "acoustic_impedance_of_a_polycrystal_in_MRayl": 15.3, "Debye_temperature_from_the_elastic_constants_in_K": 209, "least_lattice_thermal_conductivity_at_300_K_by_Cahill's_model_in_W/(m_K)": 0.46, "lattice_thermal_conductivity_at_300_K_by_Slack's_formula_in_W/(m_K)": 1.1}, "notes_on_the_results": {"notes": ["Sound, from the elastic constants by the DFT code's r²SCAN+rVV10: in a polycrystal 3.34 km/s lengthwise and 1.92 in shear, from a bulk modulus of 28.6 GPa, a shear modulus of 16.8 GPa and a density of 4.56 g/cm³. Its acoustic impedance is 15.3 MRayl.", "The three waves' speeds in km/s are 2.70, 1.72 and 1.40 along a; 4.64, 2.64 and 1.40 along b; 3.16, 2.64 and 1.72 along c. Over all directions they range from 1.40 to 4.64.", "Debye temperature: 209 K, from a mean speed of 2.04 km/s, which is over the single crystal's directions and weights the slowest waves most.", "Cahill's model gives 0.46 W/(m K) at 300 K for the conductivity that its lattice would have as a glass, which is roughly the least that it could have.", "Slack's formula gives 1.1 W/(m K) at 300 K, for 20 atoms in the primitive cell and a Grüneisen parameter of 1.52, which is only guessed from Poisson's ratio, 0.25. No scattering of phonons was calculated."]}, "run_times": {"this_calculation": ["r²SCAN+rVV10 relaxation in a fixed cell for the elastic constants, 7 runs (20 atoms, 40 k-points): from 40 s (4 steps) to 3.5 min (7 steps) on 16 vCPUs (Intel Xeon), summing to 13 min."]}}